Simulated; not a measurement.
{"formula": "AgTaS3", "space_group": "Cmcm", "property": "Seebeck coefficient against doping and temperature", "of": {"carriers": "holes"}, "method": {"name": "Boltzmann equation at a constant relaxation time, on HSE06's bands with spin–orbit coupling, as our own script fitted them to its levels and r²SCAN's", "program": "The DFT code and BoltzTraP2 26.3.1", "known_error": "In our tests on five undoped semimetals at 300 K, it had the wrong sign in two, and missed the measured coefficients by 8 to 79 μV/K, while it gave another, Fe₂VAl, a false gap of about 1 eV. In later tests with the DFT code on ScAs and WSi₂, whose bands overlap by over 1 eV, it had the right signs, and missed their small coefficients by up to 7 μV/K. In our tests on 16 doped crystals with gaps under 1 eV in r²SCAN, it missed 66 measured coefficients by 20 μV/K in the median, and nine in ten by under 70."}, "notes": ["BoltzTraP2 interpolated the bands from 177 k-points that symmetry leaves distinct, and misses further points near the edges by about 1 meV.", "Each mass is that of one parabolic band with as many holes and the same conductivity or Seebeck coefficient. Those are of the holes alone, and count the undoped crystal's own among them.", "The values without an axis are for grains of all orientations side by side.", "While one sign of carrier conducts, the coefficient depends on how the relaxation time changes with energy, and not on its length. The second set of values has scattering in proportion to the density of states, which in doped crystals missed measurements by more, nearly always falling short, and sometimes had the wrong sign.", "Doping only moves the Fermi level in the static crystal's bands, which is crude at 10²¹ per cm³. Phonon drag and polarons are left out, and whether the crystal can be so doped or so heated isn't calculated.", "The remaining notes are on the crystal's structure and ground state.", "A real form can lie above another if it is made at high pressure or temperature. DFT can also misrank two forms, as r²SCAN puts rutile above anatase, and hcp Co above bcc.", "r²SCAN puts Cu's and Ag's filled d levels too high, so such a compound's gap is typically 0.6 to 1.1 eV too narrow, and can close."], "caution": "Some of these results are doubtful; see the notes after them.", "values": {"net_doping_per_cm3": [1e+18, 1e+19, 1e+20, 1e+21], "seebeck_coefficient_microvolt_per_K": {"300 K": [420, 227, 75, null], "600 K": [336, 310, 135, null], "900 K": [92, 279, 180, 70]}, "seebeck_coefficient_with_scattering_by_density_of_states_microvolt_per_K": {"300 K": [371, 184, 49, null], "600 K": [277, 262, 95, null], "900 K": [64, 227, 128, -14]}, "seebeck_coefficient_by_axis_microvolt_per_K": {"a": {"300 K": [424, 232, 79, null], "600 K": [232, 314, 140, null], "900 K": [-52, 225, 187, 89]}, "b": {"300 K": [429, 237, 83, null], "600 K": [253, 320, 145, null], "900 K": [-14, 246, 190, 73]}, "c": {"300 K": [416, 224, 72, null], "600 K": [387, 306, 130, null], "900 K": [189, 303, 175, 64]}}, "conductivity_over_relaxation_time_1e18_per_ohm_m_s": {"300 K": [0.065, 0.64, 6.0, null], "600 K": [0.088, 0.62, 5.8, null], "900 K": [0.42, 0.72, 5.6, 40]}, "conductivity_over_relaxation_time_by_axis_1e18_per_ohm_m_s": {"a": {"300 K": [0.028, 0.28, 2.8, null], "600 K": [0.045, 0.28, 2.8, null], "900 K": [0.27, 0.37, 2.7, 21]}, "b": {"300 K": [0.03, 0.3, 3.1, null], "600 K": [0.049, 0.31, 3.1, null], "900 K": [0.28, 0.4, 3.1, 24]}, "c": {"300 K": [0.14, 1.4, 12, null], "600 K": [0.17, 1.3, 12, null], "900 K": [0.71, 1.4, 11, 73]}}, "undoped_seebeck_coefficient_microvolt_per_K": {"300 K": 64, "600 K": 53, "900 K": 48}, "undoped_seebeck_coefficient_with_scattering_by_density_of_states_microvolt_per_K": {"300 K": -46, "600 K": 6, "900 K": 27}, "undoped_seebeck_coefficient_by_axis_microvolt_per_K": {"a": {"300 K": -237, "600 K": -125, "900 K": -98}, "b": {"300 K": -214, "600 K": -100, "900 K": -60}, "c": {"300 K": 279, "600 K": 182, "900 K": 152}}, "undoped_conductivity_over_relaxation_time_1e18_per_ohm_m_s": {"300 K": 0.00042, "600 K": 0.061, "900 K": 0.41}, "undoped_conductivity_over_relaxation_time_by_axis_1e18_per_ohm_m_s": {"a": {"300 K": 0.00027, "600 K": 0.04, "900 K": 0.27}, "b": {"300 K": 0.00027, "600 K": 0.041, "900 K": 0.28}, "c": {"300 K": 0.00073, "600 K": 0.1, "900 K": 0.67}}, "undoped_carriers_of_each_sign_per_cm3": {"300 K": 3400000000000000.0, "600 K": 5.4e+17, "900 K": 3.9e+18}, "fermi_level_below_the_valence_band_top_eV": {"300 K": [-0.06, 0.01, 0.13, null], "600 K": [-0.17, -0.05, 0.11, null], "900 K": [-0.2, -0.12, 0.08, 0.48]}, "conductivity_mass_in_electron_masses": {"300 K": [0.43, 0.44, 0.47, null], "600 K": [0.46, 0.46, 0.48, null], "900 K": [0.48, 0.49, 0.51, 0.71]}, "seebeck_mass_in_electron_masses": {"300 K": [0.56, 0.56, 0.56, null], "600 K": [0.56, 0.56, 0.57, null], "900 K": [0.57, 0.57, 0.58, 0.8]}, "highest_power_factor_over_relaxation_time_1e10_W_per_m_K2_s": {"300 K": 4.0, "600 K": 11, "900 K": 20}, "doping_at_that_power_factor_per_cm3": {"300 K": 3e+19, "600 K": 9e+19, "900 K": 1e+21}, "seebeck_coefficient_at_that_power_factor_microvolt_per_K": {"300 K": 136, "600 K": 140, "900 K": 70}, "with_a_coefficient_of_at_least_100_microvolt_per_K": {"highest_power_factor_over_relaxation_time_1e10_W_per_m_K2_s": {"900 K": 19}, "doping_at_that_power_factor_per_cm3": {"900 K": 2e+20}, "seebeck_coefficient_at_that_power_factor_microvolt_per_K": {"900 K": 130}}, "gap_of_these_bands_eV": 0.41}, "structure": {"cell": {"a": 3.387, "b": 14.137, "c": 7.781}, "sites": [["Ag", "4a", 0, 0, 0], ["Ta", "4c", 0, 0.2627, 0.25], ["S", "4c", 0, 0.8962, 0.25], ["S", "8f", 0, 0.3266, 0.5707]], "relaxed_in": "r²SCAN", "starting_structure": "a calculated one from the Materials Project"}, "ground_state": {"method": "r²SCAN", "program": "dft", "energy_above_hull_meV_per_atom": 11, "magnetic_order": "none"}, "notes_on_the_results": {"notes": ["The bands are r²SCAN's, corrected by a fit to HSE06's own levels at 42 k-points. Near the edges the fit misses a point that is left out of it by about 2 meV, on average.", "The bands have a gap of 0.41 eV, against a gap of 0.02 eV in r²SCAN with spin–orbit coupling. HSE06 was made self-consistent on a thin k-mesh, which can widen a narrow gap by about 0.05 eV.", "Within 0.3 eV of their top, the valence bands have maxima at the zone-boundary point k = (0, 1, 0) (one valley). Here k is in the reciprocal axes of the conventional cell. Valleys with a barrier of under 15 meV between them count as one.", "If the real crystal has a gap, even HSE06 may leave it too narrow or closed, since the structure was relaxed without one, which can move the bonds that set it.", "The undoped crystal's own electrons and holes change the coefficient by 10 μV/K or more up to 10¹⁸ per cm³ at 600 K and up to 10¹⁹ at 900 K, and the second set's often at heavier doping and lower temperature too. Those values hang on the gap, and on giving electrons and holes the same relaxation time.", "The undoped values hang on the gap, and the coefficient above all on the assumption that electrons and holes have the same relaxation time. At 300 K the two sets disagree even in its sign, so the bands alone don't settle it. At 300 K they hold only for a perfect crystal, since a real one's defects can outnumber so few carriers.", "A null Seebeck coefficient at one doping is where the Fermi level would lie over 0.5 eV beyond the gap, which wasn't calculated.", "The highest power factor is sought among the dopings of 10¹⁷ to 10²¹ per cm³ that give the coefficient the carriers' own sign, and leave the Fermi level within 0.5 eV of the gap. At 900 K it is still rising at one of those limits. At 900 K its coefficient is under 100 μV/K in size, so the carriers' own conduction of heat would leave a poor thermoelectric.", "The remaining notes are on the crystal's structure and ground state.", "The crystal's relaxation began in space group Cmc2_1 with 10 atoms in the primitive cell, and ended within 0.03 Å of the higher symmetry of space group Cmcm.", "The crystal lies 11 meV per atom above another structure of this formula, one from our own calculations in space group P-1."]}, "run_times": {"this_property": ["r²SCAN+SOC single point with band energies, 5 runs (10 atoms, 270 k-points): from 20 s (bands at 8 k-points) to 40 s (bands at 80 k-points) on 16 vCPUs (AMD EPYC), summing to 2.7 min.", "Gaussian-process model of a hybrid's correction to the bands, 3 runs: 1 s each on 4 vCPUs (AMD EPYC), summing to 3 s.", "HSE06+SOC single point with band energies, 2 runs (10 atoms, 36 k-points, light settings): 2.0 min (bands at 12 k-points) and 3.0 min (bands at 18 k-points) on 16 vCPUs (AMD EPYC).", "BoltzTraP2, band interpolation and Boltzmann transport (10 atoms, 6 bands, 177 irreducible k-points): 4 s on 4 vCPUs (AMD EPYC).", "BoltzTraP2, band interpolation and search for valleys (10 atoms, 6 bands, 177 irreducible k-points): 3 s on 4 vCPUs (AMD EPYC).", "Together these used 2.1 vCPU-hours."]}}